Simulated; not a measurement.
{"formula": "ZrB2", "space_group": "P6/mmm", "property": "relaxed structure and ground state", "method": {"name": "r²SCAN", "program": "VASP 6.6.1", "in_general": "The crystal is relaxed with density functional theory in VASP, a plane-wave PAW code, using r²SCAN, a meta-GGA functional, with spin. DFT starts from a learned potential's guess (PET-MAD or PET-OMat) where that lies near the starting structure, and from the starting structure too where the guess goes far. A few collinear magnetic orders are tried wherever a moment survives, and the relaxation keeps the starting symmetry unless such an order lowers it. All this is at 0 K, for perfectly ordered crystals, without zero-point energy, spin–orbit coupling, a Hubbard U or long-range dispersion forces. VASP gives the energies, forces and stresses, and our own optimiser moves the atoms and the cell, with the stress corrected for the finite cutoff."}, "values": {"volume_Å3_per_atom": 10.29, "density_g_per_cm3": 6.07, "formation_energy_eV_per_atom": -1.068, "cohesive_energy_eV_per_atom": 7.07, "band_gap_eV": 0.0, "magnetic_order": "none"}, "structure": {"cell": {"a": 3.167, "c": 3.552}, "sites": [["Zr", "1a", 0, 0, 0], ["B", "2d", "1/3", "2/3", 0.5]], "relaxed_in": "r²SCAN", "starting_structure": "a measured one from the Crystallography Open Database", "before_relaxation": {"space_group": "P6/mmm", "cell": {"a": 3.165, "c": 3.52}, "sites": [["Zr", "1a", 0, 0, 0], ["B", "2d", "1/3", "2/3", 0.5]]}}, "measured": ["Measured at an unlisted temperature: a = 3.165 Å and c = 3.520 Å (Inorganic Materials (USSR) 8, 669, 1972; COD 1510856). The relaxed volume is 1.0% larger."], "notes_on_the_results": {"notes": ["Relaxed ZrB₂: space group P6/mmm, 3 atoms in the primitive cell, 10.29 Å³ per atom, 6.07 g/cm³", "Neighbours: Zr has 12 B at 2.55 Å and 8 Zr (6 at 3.17 and 2 at 3.55 Å). B has 3 B at 1.83 Å and 6 Zr at 2.55 Å.", "Formation energy: −1.068 eV per atom, from ω-Zr (space group P6/mmm, lower in r²SCAN than its usual form) and α-rhombohedral B (space group R-3m).", "Cohesive energy: 7.07 eV per atom, from free atoms. The elements' own are Zr 5.68, B 6.16. These all leave out spin–orbit coupling, which usually lowers a free atom's energy more than a bound one's, and so would probably lower the crystal's cohesive energy by up to about 0.03 eV per atom.", "Magnetism: no moments. No lower state came from starting with parallel spins.", "Band gap (r²SCAN): none, so it is a metal. Its electrons could fill whole bands, but these overlap the next by at least 1.46 eV. The density of states at the Fermi level, averaged over about 0.1 eV, is 0.09 per eV per atom."]}, "run_times": {"this_calculation": ["VASP, r²SCAN single point, 3 runs (3 atoms, light settings): from 16 s (900 k-points) to 28 s (900 k-points, spin-polarised) on 4 vCPUs, summing to 61 s.", "The learned potential PET-OMat, finite-difference Hessian to precondition DFT's relaxation, 2 runs (3 atoms): 11 s each on 4 vCPUs (AMD EPYC).", "VASP, r²SCAN relaxation, 2 runs (3 atoms, 2 steps): 38 s (900 k-points) and 74 s (4,335 k-points) on 4 vCPUs.", "VASP, r²SCAN single point with band energies (3 atoms, 1,584 k-points, bands at 288 k-points): 56 s on 4 vCPUs (AMD EPYC).", "Together these used 17 vCPU-minutes."]}}